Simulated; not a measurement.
{"formula": "Cu7O4(TeO4)2(SO4)2", "space_group": "P-1", "property": "Bader charges", "method": {"name": "r²SCAN, with Bader's analysis of the density", "program": "our DFT code", "known_error": "In our tests on over 100 crystals, our DFT code's and VASP's mean charges of an element differed by 0.01 e in the median, and by about 0.3 e at most, in perchlorates, where our DFT code's match a calculation with all the electrons."}, "notes": ["Sites are numbered by element in the order of the structure's list, and are given only where an element's atoms differ by 0.05 e or more.", "A Bader charge is not an oxidation state: in a salt it's usually smaller, and in an alloy it also counts how the atoms share the space.", "Our own script averages the atoms' charges, and gives any maximum of the density on a bond between two like atoms of a non-metal or metalloid to those atoms.", "Electrons between the atoms, as in an electride, count as an atom's unless the density has a maximum there.", "The values leave out spin–orbit coupling.", "The remaining notes are on the crystal's structure and ground state.", "Without a U, r²SCAN can turn an insulating oxide or halide with moments into a metal.", "r²SCAN can give a metal moments that are too large, or that the real one lacks, and can choose the wrong order."], "values": {"mean_charges_e": {"Cu": 1.35, "Te": 2.44, "S": 4.08, "O": -1.12}, "charges_of_unlike_sites_e": {"Cu1": 1.37, "Cu2": 1.29, "Cu3": 1.38, "Cu4": 1.32, "Cu5": 1.37, "O1": -1.27, "O2": -1.36, "O3": -1.4, "O4": -1.04, "O5": -0.89, "O6": -0.79, "O7": -1.38, "O8": -1.04, "O9": -1.0, "O10": -1.05}, "mean_basin_volumes_Å3": {"Cu": 9.7, "Te": 17.9, "S": 3.5, "O": 13.9}}, "structure": {"cell": {"a": 6.985, "b": 7.512, "c": 7.712, "alpha": 79.11, "beta": 77.74, "gamma": 86.49}, "sites": [["Cu", "1a", 0, 0, 0], ["Cu", "1e", 0.5, 0.5, 0], ["Cu", "1f", 0.5, 0, 0.5], ["Cu", "2i", 0.123, 0.681, 0.1932], ["Cu", "2i", 0.2539, 0.0336, 0.2624], ["Te", "2i", 0.3736, 0.3099, 0.7546], ["S", "2i", 0.0962, 0.7042, 0.6614], ["O", "2i", 0.0053, 0.1347, 0.2617], ["O", "2i", 0.0179, 0.5363, 0.7863], ["O", "2i", 0.0667, 0.7114, 0.4802], ["O", "2i", 0.117, 0.1846, 0.8262], ["O", "2i", 0.2217, 0.913, 0.0853], ["O", "2i", 0.2957, 0.1324, 0.443], ["O", "2i", 0.3018, 0.7159, 0.6719], ["O", "2i", 0.3352, 0.3198, 0.0034], ["O", "2i", 0.3693, 0.5719, 0.2099], ["O", "2i", 0.5005, 0.074, 0.722]], "relaxed_in": "r²SCAN", "starting_structure": "a calculated one from the Materials Project"}, "ground_state": {"method": "r²SCAN", "program": "our DFT code", "energy_above_hull_meV_per_atom": 153, "magnetic_order": "ferromagnetic"}, "run_times": {"this_property": ["Our DFT code, r²SCAN single point with Bader charges (31 atoms, 280 k-points, spin-polarised): 5.6 min on 16 vCPUs (AMD EPYC)."]}}